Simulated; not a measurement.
{"formula": "In2Zr3Te6", "space_group": "C2/m", "property": "Bader charges", "method": {"name": "r²SCAN+rVV10, with Bader's analysis of the density", "program": "our DFT code", "known_error": "In our tests on over 100 crystals, our DFT code's and VASP's mean charges of an element differed by 0.01 e in the median, and by about 0.3 e at most, in perchlorates, where our DFT code's match a calculation with all the electrons."}, "notes": ["A Bader charge is not an oxidation state: in a salt it's usually smaller, and in an alloy it also counts how the atoms share the space.", "Our own script averages the atoms' charges, and gives any maximum of the density on a bond between two like atoms of a non-metal or metalloid to those atoms.", "Electrons between the atoms, as in an electride, count as an atom's unless the density has a maximum there.", "The values leave out spin–orbit coupling."], "structure": {"cell": {"a": 6.933, "b": 12.025, "c": 8.436, "beta": 106}, "sites": [["In", "4g", 0, 0.1657, 0], ["Zr", "2c", 0, 0, 0.5], ["Zr", "4h", 0, 0.331, 0.5], ["Te", "4i", 0.2619, 0, 0.2793], ["Te", "8j", 0.2421, 0.1655, 0.7216]], "relaxed_in": "r²SCAN+rVV10", "starting_structure": "a calculated one from the Alexandria database"}, "values": {"mean_charges_e": {"In": 0.62, "Zr": 1.64, "Te": -1.03}, "mean_basin_volumes_Å3": {"In": 27.0, "Zr": 15.8, "Te": 39.1}}, "ground_state": {"method": "r²SCAN+rVV10", "program": "our DFT code", "energy_above_hull_meV_per_atom": 54, "magnetic_order": "none"}, "run_times": {"this_property": ["Our DFT code, r²SCAN+rVV10 single point with Bader charges (11 atoms, 240 k-points): 23 s on 16 vCPUs (AMD EPYC)."]}}